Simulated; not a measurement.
{"material": "Fm-3m PtSn₂(110) on I4/mcm Zr₂Si(001)", "family": "joints between two conductors", "design": {"substrate": "Zr2Si", "film": "PtSn2", "fit": 1}, "method": "One abrupt interface between two stoichiometric slabs in vacuum, at 0 K, with the film strained to the substrate. Indices are on the axes of each space group's standard setting. Each crystal was relaxed beforehand in r²SCAN+rVV10 in VASP. The learned potential PET-MAD ranked its faces and endings, and with D3 chose the arrangement, and but for magnetic metals and some other magnets set the film's thinning and inner displacements and each slab's far face, which DFT holds as they are. r²SCAN+rVV10 in our DFT code (PAW, 480 eV, dipole correction) relaxed up to 6 Å on each side of the interface, and the same atoms of each slab alone, for up to three pairs of endings. The values are those of the pair with the highest work of separation less the cost of its two cuts, which is the potential's less what the bare slabs gain in DFT.", "check_against_measurements": {"summary": "The works were compared with published values for 30 pairs. The 6 pairs of solid elements, whose values rest on estimated surface energies, were 0.27 J/m² off (root mean square), but the 24 of a metal on a carbide, nitride or boride, mostly measured as liquid drops and then raised by 28% (the median by which the solid metals' calculated surface energies exceed their liquids' measured surface tensions), were 1.3 J/m² too high on average, and their differences hardly beat predicting none (1.15 against 1.26 J/m²). The work functions of 41 faces, nearly all of elements, were 0.31 eV off, and 0.11 eV too low on average. Works between other compounds, and the distance, are unchecked. About a fifth of the library was added after this comparison: most of its magnets, ordered alloys and semimetals, every crystal of over 24 atoms, and those with Pr, Nd or a noble gas.", "properties": {"work of separation": {"bar": "missed, with an error in a change of 1.18 J/m², against a bar of 0.45 and 1.44 for predicting no change", "least_change_taken_as_resolved": "1.45 J/m²"}, "contact potential": {"bar": "missed, with an error in a change of 0.41 eV, against a bar of 0.30 and 0.82 for predicting no change", "least_change_taken_as_resolved": "0.45 eV"}}}, "warnings": ["Nothing tests how far the two crystals would react in time, or whether this interface could be grown. Other faces, endings or oxygen contents can give very different values."], "caution": "Some of these results are doubtful; see the notes after them.", "substrate": {"formula": "Zr2Si", "space_group": "I4/mcm", "lattice_lengths_A": [6.619, 6.619, 5.284], "face": "(001)", "cells_in_the_ending": 1, "outer_planes_before_relaxing": "Zr₄, Si₂ at 1.3 Å, Zr₄ at 2.6 Å", "on_the_relaxed_bare_face": "each element's outermost atom lies at a depth of 0.0 Å for Zr and 1.2 Å for Si", "bare_work_function_eV": 4.11}, "film": {"formula": "PtSn2", "space_group": "Fm-3m", "lattice_lengths_A": [6.455, 6.455, 6.455], "face": "(110)", "cells_in_the_ending": 1, "outer_planes_before_relaxing": "PtSn₂, PtSn₂ at 2.3 Å", "on_the_relaxed_bare_face": "each element's outermost atom lies at a depth of 0.0 Å for Sn and 0.3 Å for Pt", "note": "The lattice lengths are the unstrained crystal's, and the bare levels the strained film's.", "bare_work_function_eV": 4.5}, "fit": "3 cells of PtSn₂(110) on 2 of Zr₂Si(001), with [001] along [100], in 87.6 Å² and 114 atoms; the film is strained by +2.5% and −3.3% in the plane and +1.0% along its normal", "values": {"work_of_separation_J_per_m2": 2.88, "shortest_distance_across_A": 2.72, "contact_potential_eV": 0.39}, "standard_errors": {}, "definitions": {"work_of_separation_J_per_m2": "The energy to part the interface into two relaxed slabs, with the film still strained.", "shortest_distance_across_A": "The shortest distance between an atom of the substrate and one of the film.", "contact_potential_eV": "The film's work function less the substrate's, on the bare faces that join."}, "search": ["the learned potential PET-MAD, with D3's dispersion, relaxed 30 placings of 3 pairs of endings, and has a work of separation of 2.97 J/m² for this one", "Zr₂Si ends, before relaxing and in one cell of its face, in Zr₄, Si₂ at 1.3 Å, Zr₄ at 2.6 Å", "PtSn₂ ends, before relaxing and in one cell of its face, in PtSn₂, PtSn₂ at 2.3 Å"], "other_endings": ["in the same DFT with Zr₂Si ending in Si, Zr₄ at 1.3 Å, Si₂ at 2.6 Å (the cut goes through a plane of Si₂, and leaves it partly filled, with Si), which ranks 0.21 J/m² behind: contact potential +0.20 eV and work of separation 2.62 J/m², with a bare work function of 4.30 eV for Zr₂Si and Pt–Si nearest across (its joined cell's furthest atom, of Sn, moved 2.96 Å; less sure, for a rearranged joined cell)", "in the same DFT with Zr₂Si ending in Si₂, Zr₄ at 1.3 Å, Si₂ at 2.6 Å, which ranks 1.11 J/m² behind: contact potential −0.31 eV and work of separation 1.77 J/m², with a bare work function of 4.82 eV for Zr₂Si and Pt–Si nearest across (its joined cell's furthest atom, of Pt, moved 1.55 Å; less sure, for a rearranged joined cell)"], "bonding": "shortest distance across 2.72 Å (Pt–Zr, the film's atom first); contacts within 1.17 times their covalent radii and 0.7 Å of both atoms' shortest: Pt–Zr 11.4 per nm² at 2.72–3.15 Å, Sn–Zr 21.7 per nm² at 2.87–3.46 Å", "structure": {"cell_A": [[6.619, 0.0, 0.0], [0.0, 13.239, 0.0], [0.0, 0.0, 40.32]], "symbols": "Si Si Zr Zr Zr Zr Si Si Zr Zr Zr Zr Si Si Zr Zr Zr Zr Si Si Zr Zr Zr Zr Si Si Zr Zr Zr Zr Si Si Zr Zr Zr Zr Si Si Zr Zr Zr Zr Si Si Zr Zr Zr Zr Si Si Zr Zr Zr Zr Si Si Zr Zr Zr Zr Pt Sn Sn Pt Sn Sn Pt Sn Sn Pt Sn Sn Pt Sn Sn Pt Sn Sn Pt Sn Sn Pt Sn Sn Pt Sn Sn Pt Sn Sn Pt Sn Sn Pt Sn Sn Pt Sn Sn Pt Sn Sn Pt Sn Sn Pt Sn Sn Pt Sn Sn Pt Sn Sn", "substrate_atoms": 60, "positions_from_the_learned_potential_A": [[6.62, 0.0, 7.41], [3.31, 3.31, 7.41], [2.22, 5.52, 8.51], [4.41, 1.1, 8.51], [1.09, 2.21, 8.51], [5.52, 4.41, 8.51], [3.31, 3.31, 9.85], [6.62, 0.0, 9.85], [5.58, 2.27, 11.14], [1.04, 4.35, 11.13], [4.35, 5.58, 11.14], [2.27, 1.04, 11.14], [0.0, 0.0, 12.48], [3.31, 3.31, 12.48], [2.27, 5.58, 13.8], [4.35, 1.04, 13.8], [1.04, 2.27, 13.8], [5.58, 4.35, 13.8], [3.3, 3.3, 15.1], [0.0, 13.24, 15.12], [5.59, 2.27, 16.43], [1.04, 4.34, 16.42], [4.33, 5.59, 16.41], [2.28, 1.02, 16.46], [0.0, 13.23, 17.74], [3.29, 3.3, 17.71], [2.23, 5.53, 19.04], [4.45, 1.1, 19.07], [1.1, 2.21, 19.11], [5.47, 4.42, 18.95], [6.62, 6.62, 7.41], [3.31, 9.93, 7.41], [2.22, 12.14, 8.51], [4.41, 7.72, 8.51], [1.09, 8.83, 8.51], [5.52, 11.03, 8.51], [3.31, 9.93, 9.85], [6.62, 6.62, 9.85], [5.58, 8.89, 11.14], [1.04, 10.97, 11.13], [4.35, 12.2, 11.14], [2.27, 7.66, 11.14], [0.0, 6.62, 12.48], [3.31, 9.93, 12.48], [2.27, 12.2, 13.8], [4.35, 7.66, 13.8], [1.04, 8.89, 13.8], [5.58, 10.97, 13.8], [3.31, 9.94, 15.1], [0.0, 6.62, 15.12], [5.58, 8.9, 16.43], [1.04, 10.96, 16.45], [4.35, 12.2, 16.46], [2.28, 7.66, 16.42], [0.01, 6.62, 17.71], [3.33, 9.92, 17.76], [2.25, 12.11, 19.03], [4.37, 7.66, 19.02], [1.06, 8.89, 18.97], [5.53, 11.0, 19.13], [0.82, 3.74, 32.61], [2.52, 1.53, 32.91], [5.73, 1.53, 32.91], [4.13, 1.53, 30.45], [5.78, 3.73, 30.54], [2.47, 3.73, 30.54], [0.82, 3.73, 28.23], [2.5, 1.53, 28.23], [5.75, 1.52, 28.23], [4.13, 1.52, 25.92], [5.81, 3.73, 25.92], [2.44, 3.73, 25.92], [0.84, 3.73, 23.75], [2.53, 1.48, 23.47], [5.77, 1.55, 23.66], [5.82, 2.28, 21.11], [0.48, 4.65, 21.28], [3.33, 3.37, 21.0], [0.82, 8.15, 32.61], [2.52, 5.94, 32.91], [5.73, 5.94, 32.91], [4.13, 5.94, 30.45], [5.78, 8.15, 30.54], [2.47, 8.15, 30.54], [0.82, 8.14, 28.23], [2.5, 5.94, 28.23], [5.75, 5.94, 28.23], [4.13, 5.94, 25.92], [5.81, 8.14, 25.92], [2.44, 8.14, 25.92], [0.85, 8.06, 23.7], [2.63, 5.81, 23.61], [5.76, 5.95, 23.67], [4.4, 5.91, 21.3], [5.78, 8.49, 21.44], [2.18, 7.56, 21.32], [0.82, 12.56, 32.61], [2.52, 10.36, 32.91], [5.73, 10.35, 32.91], [4.13, 10.35, 30.45], [5.78, 12.56, 30.54], [2.47, 12.56, 30.54], [0.82, 12.56, 28.23], [2.5, 10.35, 28.23], [5.75, 10.35, 28.23], [4.13, 10.35, 25.92], [5.81, 12.56, 25.92], [2.44, 12.56, 25.92], [0.77, 12.58, 23.75], [2.31, 10.37, 23.21], [5.5, 10.57, 23.51], [3.28, 9.94, 20.53], [0.31, 13.02, 21.08], [3.98, 12.49, 21.48]], "relaxed_positions_A": [[6.62, 0.0, 7.41], [3.31, 3.31, 7.41], [2.22, 5.52, 8.51], [4.41, 1.1, 8.51], [1.09, 2.21, 8.51], [5.52, 4.41, 8.51], [3.31, 3.31, 9.85], [6.62, 0.0, 9.85], [5.58, 2.27, 11.14], [1.04, 4.35, 11.13], [4.35, 5.58, 11.14], [2.27, 1.04, 11.14], [0.0, 0.0, 12.48], [3.31, 3.31, 12.48], [2.27, 5.58, 13.8], [4.35, 1.04, 13.8], [1.04, 2.27, 13.8], [5.58, 4.35, 13.8], [3.3, 3.31, 15.11], [-0.0, 13.24, 15.12], [5.57, 2.26, 16.45], [1.03, 4.34, 16.45], [4.33, 5.58, 16.44], [2.26, 1.04, 16.47], [-0.0, 13.23, 17.74], [3.29, 3.31, 17.73], [2.22, 5.52, 19.08], [4.4, 1.07, 19.04], [1.08, 2.22, 19.11], [5.49, 4.43, 18.97], [6.62, 6.62, 7.41], [3.31, 9.93, 7.41], [2.22, 12.14, 8.51], [4.41, 7.72, 8.51], [1.09, 8.83, 8.51], [5.52, 11.03, 8.51], [3.31, 9.93, 9.85], [6.62, 6.62, 9.85], [5.58, 8.89, 11.14], [1.04, 10.97, 11.13], [4.35, 12.2, 11.14], [2.27, 7.66, 11.14], [0.0, 6.62, 12.48], [3.31, 9.93, 12.48], [2.27, 12.2, 13.8], [4.35, 7.66, 13.8], [1.04, 8.89, 13.8], [5.58, 10.97, 13.8], [3.31, 9.93, 15.11], [-0.0, 6.62, 15.12], [5.57, 8.89, 16.45], [1.04, 10.97, 16.47], [4.36, 12.19, 16.46], [2.26, 7.67, 16.45], [0.0, 6.63, 17.75], [3.33, 9.92, 17.75], [2.27, 12.13, 19.01], [4.34, 7.67, 19.02], [1.07, 8.92, 18.99], [5.5, 10.99, 19.12], [0.87, 3.75, 32.68], [2.57, 1.55, 32.98], [5.78, 1.54, 32.97], [4.18, 1.54, 30.51], [5.83, 3.75, 30.6], [2.53, 3.75, 30.6], [0.87, 3.75, 28.29], [2.55, 1.54, 28.29], [5.81, 1.54, 28.29], [4.18, 1.54, 25.99], [5.86, 3.75, 25.99], [2.5, 3.75, 25.98], [0.91, 3.76, 23.86], [2.64, 1.45, 23.53], [5.87, 1.57, 23.7], [5.78, 2.19, 21.1], [0.48, 4.53, 21.34], [3.36, 3.38, 21.09], [0.87, 8.16, 32.68], [2.57, 5.96, 32.98], [5.78, 5.96, 32.97], [4.18, 5.95, 30.51], [5.83, 8.16, 30.6], [2.53, 8.16, 30.6], [0.87, 8.16, 28.29], [2.55, 5.95, 28.29], [5.81, 5.95, 28.29], [4.18, 5.95, 25.99], [5.86, 8.16, 25.99], [2.5, 8.16, 25.98], [0.87, 8.11, 23.78], [2.68, 5.84, 23.65], [5.8, 5.97, 23.69], [4.42, 5.93, 21.3], [5.79, 8.45, 21.45], [2.17, 7.58, 21.36], [0.87, 12.58, 32.68], [2.57, 10.37, 32.98], [5.78, 10.37, 32.97], [4.18, 10.37, 30.51], [5.83, 12.57, 30.6], [2.53, 12.57, 30.6], [0.87, 12.57, 28.29], [2.55, 10.37, 28.29], [5.81, 10.36, 28.29], [4.18, 10.36, 25.99], [5.86, 12.57, 25.99], [2.5, 12.57, 25.98], [0.83, 12.57, 23.82], [2.43, 10.37, 23.34], [5.64, 10.5, 23.58], [3.27, 9.98, 20.64], [0.32, 12.94, 21.12], [3.96, 12.57, 21.5]], "largest_force_eV_per_A": 0.037}, "notes_on_the_results": {"warnings": ["The joined cell has rearranged, moving an atom of Pt in PtSn₂ by 1.7 Å, and another search could end elsewhere."]}, "run_times": ["structure search with the learned potential PET-MAD and D3 (114 atoms): 198 s on 16 vCPUs (Intel Xeon).", "r²SCAN+rVV10 relaxation of a slab in our DFT code, 7 runs (54 to 114 atoms): 110 to 1,873 s each on 16 vCPUs (AMD EPYC, Intel Xeon).", "r²SCAN+rVV10 single point of a slab in our DFT code, 3 runs (114 atoms): 227 to 360 s each on 60 vCPUs (Intel Xeon).", "r²SCAN+rVV10 single point of a slab in our DFT code, 4 runs (54 to 60 atoms): 54 to 193 s each on 16 vCPUs (AMD EPYC, Intel Xeon)."]}